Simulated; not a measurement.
{"step": "SiCH3* → CH3* + Si*", "face": "Pt(111)", "about": "Part of a network of reactions for the thermal atomic layer deposition of Pt on itself. The slab was cut from the crystal at rev-vdW-DF2's lattice (a = 3.954 Å), and is 6.8 Å thick, with its lowest 50% of atoms held. In rev-vdW-DF2's tests of this slab with Cl, CO and an adatom, a finer k-mesh than the energies' moved an energy of adsorption by up to 0.02 eV (1.5%), a wider cell (where the site was the same) by 0.03 eV (1.7%), and more held layers by 0.04 eV (2.7%), where the percentages are of those energies' mean size.", "method": "Plane-wave PAW DFT in our DFT code. rev-vdW-DF2 made the structures and vibrations, from starts that learned potentials proposed, and r²SCAN+rVV10, optB88-vdW and RPBE are single points on those structures. optB88-vdW is close kin to rev-vdW-DF2, so their agreement shows little, and RPBE has no dispersion, so it binds large fragments too weakly. A star marks what is adsorbed. Each fragment is alone in its cell on a clean face, where a film that grows is crowded and rough. Energies are electronic, with no zero-point energy unless they say so. The slab is Pt76, with its lowest 38 atoms held, in a cell of 1.29 nm² by 25 Å, with a dipole correction. Its k-mesh is 2×2 shifted for structures and 3×3 shifted for energies, which are extrapolated from a Gaussian smearing of 0.2 eV. Each energy had a search for lower electronic states. rev-vdW-DF2's also tested for a magnet, and the other methods have spin only where it found one. Wavenumbers are with the slab held still, so by the reduced mass the stretch of a bond to one of its atoms is too low, by up to about half where that atom is much the lighter. Reactants and products are each at their lowest found, and apart, from runs that aren't among those timed here. Atoms count as bonded within 1.22 times the sum of their covalent radii plus 0.1 Å, and hollows of different stacking aren't told apart.", "search": "The learned potential PET-MAD began 18 scans and 40 guesses with the bonds half made, and refined the lowest, which it also tried at 24 other places. Another learned potential climbed from 32 copies of the lowest tops. DFT tried 3 of the lowest paths, and a lower one may exist. Moves between sites and conformers are taken to be faster than the step. One calculator jumped between all these structures, which is the likely cause of any warning on its trajectory's energy.", "known_errors": ["Against 15 barriers of small molecules on Ru, Rh, Ir and NiAl, derived from measurements (three are those of functionals that match molecular beams, one of them RPBE), the mean absolute error was 0.41 eV (46% of the mean size) in rev-vdW-DF2, 0.50 (55%) in r²SCAN+rVV10, 0.35 (39%) in optB88-vdW and 0.16 (18%) in RPBE. On average rev-vdW-DF2 put the 7 from the gas 0.56 eV (77%) too low, the 5 splittings on the surface 0.29 eV (31%) too low and the 3 recombinations 0.28 eV (22%) too high. In rev-vdW-DF2, 29 differences between them of over 0.2 eV (0.87 on average) were 58% off, and 86% had the right sign. So rev-vdW-DF2 missed our pass mark (0.2 eV and 25%, with differences under 50% off and 85% right in sign). RPBE met it. Trends between faces are barely tested. No measured case had a halogen, a precursor or a large ligand, or was on Mo or a silicide.", "A random 162 steps were searched again on PET-MAD alone, about three times as hard and from another seed. In rev-vdW-DF2 its top was over 0.1 eV lower (about 14% of a typical barrier) in 24, and that much higher in 11. Only 10 of the lower ones were converged saddles that lead to the products, and those were at most 0.5 eV lower.", "As a test of the program alone, VASP made r²SCAN+rVV10 single points on the same structures for 1099 steps of smaller fragments without spin. Its barriers differed from our DFT code's by a mean 0.004 eV (0.6% of their mean size), and by at most 0.03."], "outcome": "The top is a saddle that was converged on DFT's forces, with a negative curvature along its mode. DFT relaxations from its two sides gave the structures before and after it. Those could stop at 0.05 eV/Å, so either may be a shelf and no true minimum.", "top_above_the_reactants_eV": {"rev-vdW-DF2": 1.57, "r²SCAN+rVV10": 1.65, "optB88-vdW": 1.61, "RPBE": 1.82, "range": "0.25 eV, 15% of their mean size (0.08 eV without RPBE)"}, "reaction_energy_eV": {"rev-vdW-DF2": 0.67, "r²SCAN+rVV10": 0.75, "optB88-vdW": 0.65, "RPBE": 0.91, "range": "0.26 eV, 35% of their mean size (0.10 eV without RPBE)", "signs": "agree"}, "rates": {"about": "By transition-state theory, at kT/h over the highest in free energy of the top and the two sides, with no tunnelling, diffusion or count of equivalent paths. Where two fragments meet, a constant is per site, and is to be multiplied by both coverages. The adsorbate's atoms vibrate harmonically on a rigid slab, with imaginary modes and those under 50 cm⁻¹ raised to that, which understates the entropy of what is loosely bound.", "°C": [200, 300, 400], "forward": {"rev-vdW-DF2_zero_point_change_to_the_top_eV": -0.05, "rev-vdW-DF2_prefactor_over_the_top_at_300_°C_per_s": "2.3e+12", "log10_rate_constant_per_s": {"rev-vdW-DF2": [-3.8, -1.0, 1.0], "r²SCAN+rVV10": [-4.7, -1.7, 0.4], "optB88-vdW": [-4.3, -1.4, 0.7], "RPBE": [-6.5, -3.2, -0.9], "range": [2.7, 2.2, 1.9], "range_without_RPBE": [0.9, 0.7, 0.6]}}, "backward": {"rev-vdW-DF2_zero_point_change_to_the_top_eV": -0.04, "rev-vdW-DF2_prefactor_over_the_top_at_300_°C_per_s": "1.4e+12", "log10_rate_constant_per_s": {"rev-vdW-DF2": [3.0, 4.6, 5.7], "r²SCAN+rVV10": [2.9, 4.6, 5.7], "optB88-vdW": [2.3, 4.0, 5.2], "RPBE": [2.8, 4.5, 5.6], "range": [0.7, 0.6, 0.5], "range_without_RPBE": [0.7, 0.6, 0.5]}}}, "in_rev-vdW-DF2": {"apart": {"SiCH3*": "Si to 3 Pt", "CH3*": "C to 1 Pt", "Si*": "Si to 3 Pt"}, "along_the_path": {"before": {"eV_against_the_top_on_the_structures_mesh": -1.52, "parting_C1–Si5_Å": 1.86, "bonded": "Si to 3 Pt"}, "top": {"eV_against_the_top_on_the_structures_mesh": 0.0, "parting_C1–Si5_Å": 2.19, "bonded": "C to 1 Pt; Si to 3 Pt"}, "after": {"eV_against_the_top_on_the_structures_mesh": -0.24, "parting_C1–Si5_Å": 2.93, "bonded": "C to 1 Pt; Si to 3 Pt"}}, "at_the_top": {"bonds_to_the_slab_Å": {"C1–Pt(s)": [2.27], "Si5–Pt(s)": [2.29, 2.29, 2.39]}, "own_bonds_Å": {"C1–H2": 1.1, "C1–H3": 1.1, "C1–H4": 1.11, "C1–Si5": 2.19}, "bader_charge_e": 1.17, "bader_charges_e": {"C1": -0.4, "H2": 0.05, "H3": 0.05, "H4": 0.1, "Si5": 1.37}, "work_function_eV": {"clean": 5.95, "with_it": 5.33}, "d_band_centre_of_the_bonded_atoms_when_clean_eV": -2.18, "largest_move_of_a_slab_atom_Å": 0.24, "wavenumbers_cm-1": "268i 103 183 191 283 309 381 550 757 1154 1352 1369 2858 2959 3034", "structure_Å": "C1 0.00 0.00 2.45; H2 0.92 -0.15 3.04; H3 -0.77 0.54 3.02; H4 -0.41 -1.01 2.25; Si5 0.80 1.87 1.65; Pt(s) 0.05 0.13 0.19; Pt(s) 2.46 1.90 0.08; Pt(s) -0.31 3.10 0.08"}}, "run_times": ["a search for a fragment's poses with the learned potential PET-MAD (81 atoms): 199 s on 16 vCPUs (Intel Xeon).", "a search for a step's saddles with the learned potential PET-MAD (81 atoms): 472 s on 16 vCPUs (AMD EPYC).", "rev-vdW-DF2 search for a saddle and its ends in our DFT code, with the learned potential PET-MAD choosing the steps, 2 runs (81 atoms): 651 to 1,508 s each on 16 vCPUs (AMD EPYC).", "rev-vdW-DF2 relaxation of a slab in our DFT code (76 atoms): 85 s on 16 vCPUs (Intel Xeon).", "rev-vdW-DF2 single point on a slab in our DFT code, with a search for lower electronic states, 3 runs (76 to 81 atoms): 26 to 590 s each on 16 vCPUs (AMD EPYC).", "r²SCAN+rVV10 single point on a slab in our DFT code, with a search for lower electronic states, 2 runs (76 to 81 atoms): 201 to 381 s each on 16 vCPUs (AMD EPYC).", "optB88-vdW single point on a slab in our DFT code, with a search for lower electronic states, 2 runs (76 to 81 atoms): 106 to 127 s each on 16 vCPUs (AMD EPYC).", "RPBE single point on a slab in our DFT code, with a search for lower electronic states, 2 runs (76 to 81 atoms): 70 to 88 s each on 16 vCPUs (AMD EPYC, Intel Xeon).", "searches for saddles and their ends with a learned potential, and not DFT (81 atoms): 17 s on one shared H100.", "rev-vdW-DF2 force constants of an adsorbate by finite differences in our DFT code (81 atoms): 812 s on 16 vCPUs (AMD EPYC)."]}